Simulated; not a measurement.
{"formula": "Ba4P2O", "space_group": "I4mm", "property": "band gap", "method": {"name": "HSE06, without phonons or spin–orbit coupling, but for the values that name the coupling", "program": "dft", "known_error": "In our tests on 150 semiconductors to which it gave 1 to 4 eV, HSE06 missed the measured gap by 0.3 eV on average, and was up to about 1 eV too narrow in ionic ones."}, "notes": ["Coordinates of k are in the reciprocal axes of the conventional cell."], "caution": "The crystal's structure or ground state is in some doubt; see the notes after the results.", "values": {"band_gap_eV": 1.27, "gap_type": "direct", "valence_top_at": "zone-boundary point k = (0, 0, 1)", "conduction_bottom_at": "zone-boundary point k = (0, 0, 1)", "least_direct_gap_eV": 1.27, "band_gap_with_spin_orbit_eV": 1.25}, "structure": {"cell": {"a": 5.062, "c": 17.093}, "sites": [["Ba", "2a", 0, 0, 0], ["Ba", "2a", 0, 0, 0.3576], ["Ba", "4b", 0, 0.5, 0.1752], ["P", "2a", 0, 0, 0.539], ["P", "2a", 0, 0, 0.8088], ["O", "2a", 0, 0, 0.1551]], "relaxed_in": "r²SCAN+rVV10", "starting_structure": "a guess, made by putting other elements into another crystal's structure, and relaxing or resizing it with learned potentials"}, "ground_state": {"method": "r²SCAN+rVV10", "program": "dft", "energy_above_hull_meV_per_atom": 9, "band_gap_eV": 0.92, "magnetic_order": "none"}, "notes_on_the_results": {"notes": ["The gap with spin–orbit coupling is HSE06's, less the 0.02 eV that the coupling takes from the gap in r²SCAN on this structure.", "The remaining notes are on the crystal's structure and ground state.", "The crystal lies 9 meV per atom above another structure of this formula, one from the Materials Project in space group Cmce."]}, "run_times": {"this_property": ["HSE06 single point with band energies (7 atoms, 64 k-points, bands at 2 k-points): 14 s on 16 vCPUs (AMD EPYC).", "r²SCAN single point, 2 runs (7 atoms): 5 s (75 k-points) and 9 s (243 k-points) on 4 vCPUs (AMD EPYC).", "r²SCAN single point with band energies, 2 runs (7 atoms, 75 k-points): 8 s (bands at 10 k-points) and 13 s (bands at 50 k-points) on 4 vCPUs (AMD EPYC).", "r²SCAN+SOC single point with band energies (7 atoms, 75 k-points, with a search for the band edges over many further k-points): 17 s on 16 vCPUs (AMD EPYC).", "Together these used 11 vCPU-minutes.", "Of these, the runs added for a study of the band edges with spin–orbit coupling (methods run: r²SCAN, r²SCAN+SOC) used 6.9 vCPU-minutes.", "A calculation may also rest on runs that weren't added for it."]}}